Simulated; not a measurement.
{"formula": "C20H28N8Na2NiO6", "space_group": "P-1", "property": "effective masses", "method": {"name": "r²SCAN+rVV10 without spin–orbit coupling or phonons, as the bare bands' conductivity masses, averaged over each edge's carriers at 300 K", "program": "The DFT code and BoltzTraP2 26.3.1", "known_error": "We have no test on magnets or on bands as narrow as its electrons' and holes', whose masses depend strongly on the functional, and whose real carriers often hop as small polarons."}, "notes": ["A carrier's mass is the harmonic mean over directions.", "The distance to the next band is the least at one k-point, among the states within 0.1 eV of the edge.", "A density-of-states mass is that of one band with both spins which would hold as many carriers.", "The moments are held in their order, which a real crystal may have lost at 300 K. Another order, even of nearly the same energy, can halve or double a heavy mass.", "Values are capped at 50 mₑ. A heavier mass is only rough, and the interpolation's noise can make it far too light.", "Coordinates of k are in the reciprocal axes of the conventional cell.", "The remaining notes are on the crystal's structure and ground state.", "Without a U, the gap in r²SCAN+rVV10 of a compound with moments on an open d shell can be several times too narrow.", "r²SCAN+rVV10 can choose the wrong magnetic order, or give one to a crystal that really has none."], "caution": "Some of these results are doubtful; see the notes after them.", "structure": {"cell": {"a": 7.53, "b": 9.222, "c": 9.886, "alpha": 66.7, "beta": 90.07, "gamma": 89.5}, "sites": [["Na", "2i", 0.0236, 0.3718, 0.913], ["Ni", "1a", 0, 0, 0], ["C", "2i", 0.1442, 0.7966, 0.3256], ["C", "2i", 0.1523, 0.6018, 0.5583], ["C", "2i", 0.1572, 0.2735, 0.2235], ["C", "2i", 0.2277, 0.0879, 0.4711], ["C", "2i", 0.2831, 0.8777, 0.8702], ["C", "2i", 0.3097, 0.3672, 0.3912], ["C", "2i", 0.3395, 0.1418, 0.8783], ["C", "2i", 0.3495, 0.7545, 0.818], ["C", "2i", 0.3804, 0.0156, 0.8369], ["C", "2i", 0.4645, 0.2789, 0.8299], ["O", "2i", 0.1381, 0.8447, 0.9421], ["O", "2i", 0.1508, 0.4043, 0.1187], ["O", "2i", 0.2047, 0.1511, 0.951], ["N", "2i", 0.0892, 0.8846, 0.2118], ["N", "2i", 0.1047, 0.4996, 0.6663], ["N", "2i", 0.2251, 0.7123, 0.4467], ["N", "2i", 0.2276, 0.2451, 0.3555], ["H", "2i", 0.1035, 0.1676, 0.2136], ["H", "2i", 0.1594, 0.0886, 0.5685], ["H", "2i", 0.1627, 0.007, 0.4319], ["H", "2i", 0.2471, 0.3714, 0.4891], ["H", "2i", 0.2596, 0.7495, 0.7328], ["H", "2i", 0.2922, 0.4802, 0.2991], ["H", "2i", 0.3462, 0.6382, 0.9088], ["H", "2i", 0.3639, 0.047, 0.5041], ["H", "2i", 0.4447, 0.3489, 0.7123], ["H", "2i", 0.4514, 0.341, 0.4138], ["H", "2i", 0.4374, 0.3541, 0.8893], ["H", "2i", 0.3976, 0.7616, 0.1536], ["H", "2i", 0.4833, 0.7782, 0.7737], ["H", "2i", 0.5033, 0.0252, 0.7771]], "relaxed_in": "r²SCAN+rVV10", "starting_structure": "a measured one from the Crystallography Open Database"}, "values": {"electron_mass_mₑ": 44, "electron_masses_by_direction_mₑ": {"at 16° from [1−10]": 29, "at 27° from a": 42, "at 12° from c": "over 50"}, "electron_mass_within_layers_mₑ": 46, "electron_density_of_states_mass_mₑ": 14, "effective_density_of_conduction_states_at_300_K_per_cm3": 1.3e+21, "conduction_bottom_at": "Γ", "distance_to_the_next_conduction_band_of_its_spin_eV": 0.0, "distance_to_the_conduction_bottom_of_the_other_spin_eV": 0.02, "hole_mass_mₑ": "over 50", "hole_masses_by_direction_mₑ": {"at 6° from b": "over 50", "at 10° from the normal to the bc plane": "over 50", "at 9° from the normal to the ab plane": "over 50"}, "hole_mass_within_layers_mₑ": "over 50", "hole_density_of_states_mass_mₑ": 13, "effective_density_of_valence_states_at_300_K_per_cm3": 1.1e+21, "valence_top_at": "zone-boundary point k = (0, 0, 0.5)", "distance_to_the_next_valence_band_of_its_spin_eV": 0.47, "distance_to_the_valence_top_of_the_other_spin_eV": 0.21}, "ground_state": {"method": "r²SCAN+rVV10", "program": "dft", "energy_above_hull_meV_per_atom": 192, "magnetic_order": "ferromagnetic", "kind_of_order_is_decided_in_this_method": false}, "notes_on_the_results": {"notes": ["Electrons, whose edge lies at Γ: 29.4 mₑ at 16° from [1−10], 42.5 at 27° from a and 88 at 12° from c, with a harmonic mean of 43.5. Within the layers the mass runs from 31.3 mₑ at 10° from the normal to the ac plane to 86 at 10° from c, with a harmonic mean of 45.8, or 38.5 with the heavier counted as 50. Their density-of-states mass, that of one band with both spins which would hold as many carriers as all their valleys do, is 14.1 mₑ. At the edge's own wavevector, the next band of its spin lies 0.11 eV higher. Among the states within 0.1 eV of the edge, that vertical distance falls to zero. The other spin's edge lies about 0.02 eV higher.", "Holes, whose edge lies at the zone-boundary point k = (0, 0, 0.5): 240 mₑ at 6° from b, 560 at 10° from the normal to the bc plane and 4000 at 9° from the normal to the ab plane, with a harmonic mean of 480. Within the layers the mass runs from 240 mₑ at 2° from b to 3500 at 2° from the normal to the ab plane, with a harmonic mean of 440. Their density-of-states mass, that of one band with both spins which would hold as many carriers as all their valleys do, is 12.5 mₑ. At the edge's own wavevector, the next band of its spin lies 0.63 eV lower. Among the states within 0.1 eV of the edge, that vertical distance falls to about 0.47 eV. The other spin's edge lies about 0.21 eV lower.", "HSE06 puts the valence top at zone-boundary point k = (0.5, 0.5, 0), so the holes' masses may differ from these.", "The remaining notes are on the crystal's structure and ground state.", "Its volume ends 7% smaller than in the measured structure from which it began. The calculation leaves out thermal and zero-point expansion.", "The magnetic order is undecided, since the lowest states are too close to rank with confidence. The spins lie 7.5 Å or more apart and hardly couple, so they would be paramagnetic at all but the lowest temperatures."]}, "run_times": {"this_property": ["r²SCAN+rVV10 single point with band energies, 4 runs (65 atoms, 64 k-points, spin-polarised): from 59 s (bands at 50 k-points) to 2.9 min (bands at 320 k-points) on 16 vCPUs (AMD EPYC), summing to 7.3 min.", "BoltzTraP2, band interpolation and Boltzmann transport (65 atoms, 9 bands, 112 irreducible k-points): 3 s on 4 vCPUs (Intel Xeon).", "Together these used 1.9 vCPU-hours."]}}